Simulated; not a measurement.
{"formula": "Ba2EuTaO6", "space_group": "R-3", "property": "Mössbauer parameters", "of": {"nucleus": "151Eu"}, "method": {"name": "r²SCAN", "program": "dft", "known_error": "In our tests its isomer shifts missed 26 measured ones by 1.3 mm/s on average, of a range of 14."}, "notes": ["The parameters are for atoms at rest. Velocities are for the γ ray of 21.54 keV. The coupling is eQVzz, for the ground level's tabulated quadrupole moment Q of +903 mb (Stone, IAEA, INDC(NDS)-0833, 2021).", "The isomer shift is against EuF₃, from the density at the nucleus by a straight line that is fitted to the measured shifts of 26 sites. It spreads the shifts of Eu(II) about half as widely again as they are measured. For Eu(III) it has held only in oxides and a fluoride. Beside Cl and Br, r²SCAN left that ion partly divalent, and its shift 4 mm/s too low. We haven't compared this nucleus's calculated couplings with measured ones.", "Spin–orbit coupling is left out, which can move the gradients at and beside Eu and Ta. In our tests it moved some heavy elements' by next to nothing, and Bi's in Bi₂Se₃ by over half.", "The gradients are those of the magnetic state, whose order, uneven filling of the orbitals or slight distortion can give a site a gradient or an asymmetry that the structure's symmetry forbids.", "The remaining notes are on the crystal's structure and ground state.", "r²SCAN puts Eu's filled 4f levels too high, which narrows the gap of a compound of divalent Eu or closes it, and its volume can be 5% too small. It also binds trivalent Eu too weakly, by about 0.6 eV for each Eu atom beyond its usual error, in our test against measurement.", "Beside the open 4f shell of trivalent Ce, Eu or Yb, the gap in r²SCAN usually opens at the 4f levels, and was 4 to 8 times too narrow in our tests on five oxides.", "r²SCAN can choose the wrong magnetic order, or give one to a crystal that really has none."], "caution": "The crystal's structure or ground state is in some doubt; see the notes after the results.", "values": {"sites": {"Eu": {"isomer_shift_mm_per_s": 2.7, "quadrupole_coupling_mm_per_s": null}}}, "structure": {"cell": {"a": 6.053, "c": 14.617}, "sites": [["Ba", "6c", 0, 0, 0.2511], ["Eu", "3a", 0, 0, 0], ["Ta", "3b", 0, 0, 0.5], ["O", "18f", 0.0257, 0.4693, 0.2453]], "relaxed_in": "r²SCAN", "starting_structure": "a calculated one from the Materials Project"}, "ground_state": {"method": "r²SCAN", "program": "dft", "energy_above_hull_meV_per_atom": 0, "magnetic_order": "ferromagnetic", "kind_of_order_is_decided_in_this_method": false}, "notes_on_the_results": {"notes": ["At Eu the calculation gives a quadrupole coupling eQVzz of +4.52 mm/s, from Vzz = +3.60 along c and η = 0.02, with Vzz in 10²¹ V/m².", "No quadrupole coupling is given as a value, since the f shell isn't half full, and this calculation can't be relied on for which of its orbitals are filled.", "No hyperfine field is given, since in our tests at Eu and Gd its contact part was 3 to 8 times the whole measured field.", "The remaining notes are on the crystal's structure and ground state.", "The crystal's relaxation began in space group I4/m with 10 atoms in the primitive cell, and didn't keep that symmetry.", "Its Eu has a moment of about 6 μB, which marks it as trivalent, or nearly so. The real trivalent ion has no moment in its ground state, since its orbital moment, which is left out here, cancels its spin. r²SCAN also puts its one empty majority-spin 4f level at or just above the Fermi level, which closes any real gap or makes it far too narrow."]}, "run_times": {"this_property": ["r²SCAN single point with electric field gradients (20 atoms, 126 k-points, spin-polarised): 55 s on 16 vCPUs (AMD EPYC)."]}}